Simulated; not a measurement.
{"formula": "CaFe3O(PO4)3", "space_group": "P2_1/m", "property": "dielectric response", "method": {"name": "r²SCAN+U (U = 2.5 eV on Fe) finite displacements for the vibrations and the Born charges, by forces and Berry phases, and HSE06 perturbation theory for the electronic permittivity, at 0 K, in its magnetic order", "program": "dft", "known_error": "In our tests of this method on magnetic insulators in which HSE06 gave a value, most of them with a U, the electronic permittivity was typically 5% from the measured one (12 crystals, whose mean errors reached 10%), and the static one typically 7% (15, many measured at room temperature, whose mean errors reached 21%)."}, "notes": ["Perturbation theory here doesn't take r²SCAN with spin, so the electronic permittivity is HSE06's, on the same structure.", "The indices and the reflectance, at normal incidence, hold well below the gap and above the vibrations, and the polarisability is by Clausius and Mossotti's relation. A single permittivity is a mean over directions, and the single index and the reflectance follow from the mean electronic permittivity. The principal indices are listed lowest first, and the birefringence is their spread.", "Tensors have x along a and y in the plane of a and b, and a Born tensor is that of the atom at its site's listed position, with a row for each direction of the field. An element's sites are numbered in the structure's order.", "The listed frequencies are harmonic, at Γ and transverse, with each degenerate set given once. Stability away from Γ wasn't calculated.", "The remaining notes are on the crystal's structure and ground state.", "In our tests on oxides, the gap in r²SCAN with a U missed measured ones by 0.5 eV on average, and was about as often too wide as too narrow.", "r²SCAN+U can choose the wrong magnetic order, or give one to a crystal that really has none."], "caution": "The crystal's structure or ground state is in some doubt; see the notes after the results.", "values": {"static_permittivity": 10.2, "electronic_permittivity": 3.38, "ionic_permittivity": 6.85, "refractive_index": 1.84, "principal_refractive_indices": [1.81, 1.844, 1.859], "birefringence": 0.05, "reflectance_below_the_gap": 0.087, "electronic_polarisability_Å3_per_formula_unit": 25.3, "static_permittivity_tensor": [[8.91, 0, -0.16], [0, 12.7, 0], [-0.16, 0, 9.11]], "electronic_permittivity_tensor": [[3.36, 0, 0.06], [0, 3.46, 0], [0.06, 0, 3.32]], "born_charges_e": [{"site": "Ca", "mean": 2.6, "tensor": [[2.52, 0, 0.08], [0, 2.5, 0], [0.07, 0, 2.78]]}, {"site": "Fe1", "mean": 3.82, "tensor": [[3.68, 0.16, -0.15], [0.03, 4.83, 0.8], [-0.15, 0.27, 2.93]]}, {"site": "Fe2", "mean": 3.8, "tensor": [[3.92, 0, -0.19], [0, 3.81, 0], [0.61, 0, 3.67]]}, {"site": "Fe3", "mean": 3.67, "tensor": [[2.95, 0, 0.08], [0, 4.03, 0], [0.16, 0, 4.03]]}, {"site": "P1", "mean": 4.02, "tensor": [[4.06, 0, 0.52], [0, 4.2, 0], [-1.07, 0, 3.82]]}, {"site": "P2", "mean": 3.74, "tensor": [[4.32, 0, -0.12], [0, 3.58, 0], [-0.85, 0, 3.32]]}, {"site": "P3", "mean": 4.01, "tensor": [[3.41, 0, -0.18], [0, 3.86, 0], [-0.19, 0, 4.77]]}, {"site": "O1", "mean": -1.76, "tensor": [[-3.09, 0, -0.57], [0, -1.06, 0], [-0.01, 0, -1.13]]}, {"site": "O2", "mean": -2.31, "tensor": [[-2.12, 0, -0.95], [0, -2.94, 0], [-1.05, 0, -1.87]]}, {"site": "O3", "mean": -1.92, "tensor": [[-1.89, 0, 0.77], [0, -1.12, 0], [1.11, 0, -2.75]]}, {"site": "O4", "mean": -1.87, "tensor": [[-2.57, 0, -0.11], [0, -1.06, 0], [-0.09, 0, -1.96]]}, {"site": "O5", "mean": -2.09, "tensor": [[-2.18, 0, -0.12], [0, -1.15, 0], [-0.15, 0, -2.95]]}, {"site": "O6", "mean": -1.98, "tensor": [[-1.15, 0, 0.73], [0, -1.11, 0], [0.92, 0, -3.69]]}, {"site": "O7", "mean": -1.96, "tensor": [[-1.67, 0, -0.71], [0, -1.87, 0], [-0.89, 0, -2.34]]}, {"site": "O8", "mean": -1.9, "tensor": [[-2.32, -0.68, 0.59], [-0.63, -2.11, 0.17], [0.67, 0.25, -1.26]]}, {"site": "O9", "mean": -2.0, "tensor": [[-1.06, 0, -0.27], [-0.07, -3.14, 0.51], [0.02, 0.46, -1.81]]}, {"site": "O10", "mean": -1.98, "tensor": [[-1.71, 0.29, 0.15], [0.46, -3.0, -0.26], [0.09, -0.21, -1.25]]}], "infrared_active_frequencies_cm-1": [96, 97, 112, 130, 138, 150, 153, 154, 169, 177, 178, 201, 203, 204, 218, 223, 229, 233, 238, 250, 265, 291, 294, 312, 313, 317, 325, 332, 343, 357, 361, 376, 378, 393, 412, 447, 465, 505, 525, 542, 556, 566, 578, 593, 602, 649, 652, 679, 938, 974, 978, 981, 1008, 1026, 1041, 1043, 1074, 1086, 1098, 1187], "permittivity_that_each_adds": [0.05, 0.3, 0.01, 0.01, 0.01, 0.03, 0.0, 0.47, 0.0, 0.08, 0.2, 0.07, 0.09, 0.08, 0.05, 0.28, 0.68, 0.29, 0.27, 0.21, 0.09, 0.08, 0.28, 0.02, 0.71, 0.12, 0.02, 0.19, 0.15, 0.11, 0.19, 0.12, 0.47, 0.01, 0.0, 0.02, 0.02, 0.02, 0.01, 0.04, 0.0, 0.01, 0.0, 0.02, 0.2, 0.05, 0.02, 0.01, 0.05, 0.08, 0.04, 0.1, 0.03, 0.05, 0.02, 0.09, 0.15, 0.01, 0.0, 0.06], "other_optical_frequencies_cm-1": [61, 100, 103, 121, 122, 137, 138, 143, 160, 161, 177, 193, 196, 214, 221, 226, 236, 238, 257, 264, 287, 300, 307, 317, 333, 342, 347, 377, 379, 394, 407, 441, 460, 486, 505, 535, 537, 561, 573, 592, 592, 611, 637, 657, 663, 950, 980, 984, 997, 1018, 1025, 1038, 1050, 1053, 1084, 1103, 1168], "highest_polar_longitudinal_frequency_cm-1": 1244}, "structure": {"cell": {"a": 7.563, "b": 6.343, "c": 10.166, "beta": 99.98}, "sites": [["Ca", "2e", 0.3407, 0.25, 0.8043], ["Fe", "2a", 0, 0, 0], ["Fe", "2e", 0.3504, 0.25, 0.2016], ["Fe", "2e", 0.7862, 0.25, 0.436], ["P", "2e", 0.217, 0.25, 0.4895], ["P", "2e", 0.6824, 0.25, 0.1124], ["P", "2e", 0.7359, 0.25, 0.7613], ["O", "2e", 0.0257, 0.25, 0.4085], ["O", "2e", 0.1236, 0.25, 0.093], ["O", "2e", 0.3502, 0.25, 0.3938], ["O", "2e", 0.4928, 0.25, 0.0306], ["O", "2e", 0.6387, 0.25, 0.2562], ["O", "2e", 0.7874, 0.25, 0.6238], ["O", "2e", 0.9132, 0.25, 0.8669], ["O", "4f", 0.211, 0.549, 0.9055], ["O", "4f", 0.2479, 0.0606, 0.5865], ["O", "4f", 0.3797, 0.5616, 0.213]], "relaxed_in": "r²SCAN+U (U = 2.5 eV on Fe)", "starting_structure": "a measured one from the Crystallography Open Database"}, "ground_state": {"method": "r²SCAN+U", "program": "dft", "energy_above_hull_meV_per_atom": 0, "magnetic_order": "ferrimagnetic", "kind_of_order_is_decided_in_this_method": false}, "notes_on_the_results": {"notes": ["Of the 6.85 that the ions add to the mean permittivity, 0.71 comes from the vibration at 313 cm⁻¹ (kinetic energy 53% Fe and 43% O) and 0.68 from that at 229 cm⁻¹ (33% O, 31% Ca and 28% Fe). The lowest vibration that adds 0.1 or more is at 97 cm⁻¹ (40% O, 39% Fe and 13% P), and adds 0.30. The polar vibrations' mean frequency, weighted by what each adds and taken over inverse squares, is 231 cm⁻¹.", "The lowest optical vibration's kinetic energy is 94% O, and the highest one's 64% O and 36% P.", "The structure's symmetry forbids piezoelectricity.", "For comparison, the crystal was relaxed again and calculated wholly in PBEsol, with a U of 3.5 eV on Fe. Its volume there is 0.1% larger. Its gap on the k-mesh is then 1.73 eV. That gives a mean electronic permittivity of 4.14 and a static one of 12.2, with the lowest vibration at 57 cm⁻¹. That relaxation, and any run in PBEsol with phonons or Berry phases, count in this record's times, but not in its values.", "The remaining notes are on the crystal's structure and ground state.", "The magnetic order is undecided, since the lowest states are too close to rank with confidence."]}, "run_times": {"this_property": ["r²SCAN+U finite-difference Γ-point phonons with their ground state (40 atoms, 36 k-points, spin-polarised): 27 min on 16 vCPUs (AMD EPYC).", "r²SCAN+U single point with Berry-phase polarisation, 74 runs (40 atoms, 60 k-points, spin-polarised): 27 to 73 s each on 16 vCPUs (AMD EPYC), summing to 68 min.", "HSE06 single point (40 atoms, 12 k-points, spin-polarised): 68 s on 16 vCPUs (AMD EPYC).", "HSE06 DFPT permittivity and Born charges with their ground state (40 atoms, 12 k-points, further k-points of its own for the field's response, spin-polarised): 9.6 min on 32 vCPUs (AMD EPYC).", "PBEsol+U single point (40 atoms, 18 k-points, spin-polarised): 33 s on 4 vCPUs (AMD EPYC).", "PBEsol+U single point (40 atoms, 80 k-points, spin-polarised): 25 s on 16 vCPUs (AMD EPYC).", "PBEsol+U relaxation (40 atoms, 18 k-points, spin-polarised, 6 steps): 21 s on 16 vCPUs (AMD EPYC).", "PBEsol+U single point with band energies, 5 runs (40 atoms, 80 k-points, spin-polarised): from 30 s (bands at 10 k-points) to 72 s (bands at 72 k-points) on 16 vCPUs (AMD EPYC), summing to 3.9 min.", "PBEsol+U DFPT Γ-point phonons, permittivity and Born charges with their ground state (40 atoms, 36 k-points, further k-points of its own for the field's response, spin-polarised): 8.7 min on 16 vCPUs (AMD EPYC).", "Together these used 34 vCPU-hours."]}}